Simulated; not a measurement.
{"what": "The passage of one Fe atom through monolayer 1T-TiS₂ with two S vacancies, one in each face and as close as they can be.", "series": ["Metals through monolayer 1T-TiS₂ with two S vacancies, one in each face and as close as they can be (the metal changes)", "Fe through openings in monolayer 1T-TiS₂ (the opening changes)", "Fe through sheets with two chalcogen vacancies, one in each face and as close as they can be (the sheet changes)"], "method": "Plane-wave PAW DFT in our DFT code, with a smooth cutoff about 510 eV, Gaussian smearing of 0.05 eV, a dipole correction and a search for lower electronic states at each minimum and top. Structures, and every value that names no other method, are from r²SCAN+rVV10 on a shifted 2×2 k-mesh, at its own lattice constant. The values of HSE06+rVV10, rev-vdW-DF2, RPBE are single points at those structures, and not their own minima or saddles. HSE06's rVV10 has our DFT code's own fitted damping. RPBE has no dispersion. Each value under energies includes the change that r²SCAN+rVV10 gave on a shifted 4×4 k-mesh. The periodic cell is neutral, with one guest, and the sheet free-standing, with no substrate, metal film or field. Energies are static, with no zero-point or thermal terms, and with collinear spin and no spin–orbit coupling.", "search": "The learned potential PET-MAD-S 1.6 proposed the structures: it dropped the atom on up to ten spots of each face (or of one, where they're alike) and put it at 16 random places in the sheet, all within 3.2 Å of the defect's middle, and relaxed 9 ways through, of which 3 had their minima relaxed in DFT. The minima and tops given here were then relaxed in r²SCAN+rVV10, with every atom free and the cell fixed, the tops by a climbing elastic band. The atom was also dropped into the widest channel in r²SCAN+rVV10 itself. The path is the lowest over all those hops, which may be joined through copies by symmetry. Hops that looked far lower than the highest weren't climbed. No path was tried on which the atom stays behind in place of one of the sheet's, so a lower route may exist.", "lab_check": "The barriers are unchecked, as we found no measured one for a metal's passage through a known opening. Against related measurements, mostly on supported sheets or bulk crystals, r²SCAN+rVV10 missed two of our marks. Taking a top under the free atom's energy plus 0.3 eV as passable, it gave 4 of 5 reported outcomes (3 of them inferred with DFT's help), but not the only one that was blocked, Au at bilayer silica. For K on graphene it gave a binding 46% (0.46 eV) stronger, and a height just over 7% lower, than those on graphite, against marks of 25% and 7%. It met our marks on 6 bond lengths in graphene's holes (1.2% off on average; 4 are EXAFS fits of N-doped carbon powders) and on adatoms' sites and magnetism (5 of 6 right, but not Co's site).", "known_errors": "The search can miss a lower path or minimum. A second one, with other random starts and twice the effort, moved 5 of 58 random cases' barriers by over 0.1 eV: one down by 0.4 eV (53%), and four up by 8 to 14%. Another learned potential led DFT to a barrier over 0.1 eV lower in 2 of 27 (by 4 to 5%), and to such a deeper minimum in 1 of 28 (by 7% of its binding). Cells about twice as large moved 10 barriers by 0.05 eV on average (1.5% of their mean, but 45% of the smallest), and their binding energies by up to 7%, though the cases that depend most on the k-mesh weren't among them. In 4 cases VASP, on the same structures, differed by up to 0.02 eV in the barrier (at most 8%) and up to 0.13 eV in the binding energy (29% of that one).", "definitions": "A minimum counts if the guest has pulled none of the sheet's atoms from its place and lies within 4.0 Å of the defect's axis, or else only where no other was found. A landing is the lowest such one that an atom dropped from that side relaxed into, which can lie within the sheet, or at which the proposed paths stopped at over 1.9 Å from the middle on that side, if the way from there has the same top. A barrier is the path's top over that landing, so it leaves out the energy to get away again afterwards. The binding energy is the free atom's and the empty sheet's, less that of the deepest minimum that counts, which needn't lie on the path. A height is over the sheet's middle plane, as that lies about the atom. The solid metal is bcc Fe.", "empty_sheet": {"cell": "Ti16S30", "unstrained_lattice_constant_A": 3.411, "faces_are_alike": true, "widest_straight_channel_radius_to_the_nuclei_A": 2.22, "cell_moment_muB": {"r²SCAN+rVV10": 4.0, "HSE06+rVV10": 4.0, "rev-vdW-DF2": 3.29, "RPBE": 3.78}, "work_function_of_the_upper_face_eV": 5.61, "about": "This is the lowest form that was found from starts near the plain cut. One whose atoms have hopped to other sites could be lower.", "largest_move_as_the_opening_relaxed_A": 0.51}, "free_atom_moment_muB": {"r²SCAN+rVV10": 4.0, "HSE06+rVV10": 4.0, "rev-vdW-DF2": 4.0, "RPBE": 4.0}, "outcome": "A trap lies on the path, out of which the atom has to climb about 1.6 eV in r²SCAN+rVV10, more than the barrier from above.", "energies": {"barrier_from_above_eV": {"r²SCAN+rVV10": 1.16, "HSE06+rVV10": 0.95, "rev-vdW-DF2": 1.29, "RPBE": 1.23}, "top_over_the_free_atom_eV": {"r²SCAN+rVV10": -2.7, "HSE06+rVV10": -2.14, "rev-vdW-DF2": -2.78, "RPBE": -2.18}, "top_over_the_deepest_minimum_eV": {"r²SCAN+rVV10": 1.55, "HSE06+rVV10": 1.25, "rev-vdW-DF2": 1.66, "RPBE": 1.53}, "top_over_the_solid_metal_eV": {"r²SCAN+rVV10": 2.18}, "deepest_minimum_over_an_adatom_on_the_perfect_sheet_eV": {"HSE06+rVV10": -0.04, "rev-vdW-DF2": 0.02, "RPBE": 0.05}, "top_over_an_adatom_on_the_perfect_sheet_eV": {"r²SCAN+rVV10": 1.56, "HSE06+rVV10": 1.21, "rev-vdW-DF2": 1.67, "RPBE": 1.59}}, "landing_from_above": {"height_A": 2.03, "nearest_neighbours_A": {"S": [2.16, 2.2, 2.22], "Ti": [2.59, 2.73, 2.88]}, "guest_hirshfeld_moment_muB": 2.77, "guest_bader_charge_e": 0.71, "largest_move_of_a_sheet_atom_A": 0.22, "cell_moment_muB": {"r²SCAN+rVV10": 6.0, "HSE06+rVV10": 6.0, "rev-vdW-DF2": 5.83, "RPBE": 5.99}, "work_function_of_the_upper_face_eV": 5.17}, "deepest_minimum": {"height_A": 1.53, "nearest_neighbours_A": {"S": [2.12, 2.18, 2.19], "Ti": [2.56, 2.65, 2.74]}, "guest_hirshfeld_moment_muB": 2.43, "guest_bader_charge_e": 0.51, "sheet_bonds_opened": ["S–Ti from 2.51 to 4.17 Å"], "sheet_bonds_made": ["S–Ti from 4.42 to 2.50 Å"], "largest_move_of_a_sheet_atom_A": 2.63, "cell_moment_muB": {"r²SCAN+rVV10": 2.01, "HSE06+rVV10": 2.0, "rev-vdW-DF2": 0.36, "RPBE": 2.26}, "work_function_of_the_upper_face_eV": 5.42}, "top_of_the_path": {"height_A": 2.14, "nearest_neighbours_A": {"S": [2.24, 2.29], "Ti": [2.47]}, "guest_hirshfeld_moment_muB": 3.15, "guest_bader_charge_e": 0.57, "largest_move_of_a_sheet_atom_A": 0.38, "cell_moment_muB": {"r²SCAN+rVV10": 6.0, "HSE06+rVV10": 6.0, "rev-vdW-DF2": 5.49, "RPBE": 5.82}, "work_function_of_the_upper_face_eV": 5.2, "energy_of_bending_the_sheet_alone_eV": 0.39}, "path": {"about": "From above to below, in r²SCAN+rVV10, without the finer mesh. Energies count from the landing from above, and the images' include the smearing's entropy.", "steps": [{"minimum_eV": 0.0, "height_A": 2.03, "nearest_neighbours_A": {"S": [2.16, 2.2, 2.22], "Ti": [2.59, 2.73, 2.88]}}, {"hop": "climbed", "top_eV": 1.17, "images_height_A": [2.03, 2.34, 2.61, 2.47, 2.14, 1.74, 1.52, 1.43], "images_eV": [0.0, 0.4, 1.08, 1.11, 1.17, 1.05, 0.74, 0.42], "images_cell_moment_muB": [6.0, 6.0, 6.0, 6.0, 6.0, 0.0, 0.0, 0.0]}, {"minimum_eV": 0.42, "height_A": 1.43, "nearest_neighbours_A": {"S": [2.22, 2.22], "Ti": [2.6, 2.61, 2.99]}}, {"hop": "climbed", "top_eV": 0.95, "images_height_A": [1.43, 1.33, 1.16, 0.9, 1.07, 1.39, 1.53], "images_eV": [0.42, 0.6, 0.95, 0.28, -0.17, -0.32, -0.39], "images_cell_moment_muB": [0.0, 0.0, 0.0, 0.0, 2.0, 2.0, 2.0]}, {"minimum_eV": -0.39, "height_A": 1.53, "nearest_neighbours_A": {"S": [2.12, 2.18, 2.19], "Ti": [2.56, 2.65, 2.74]}}, {"hop": "climbed", "top_eV": 0.98, "images_height_A": [1.53, 1.38, 0.91, 0.44, -0.03, -0.48, -0.91, -1.16, -1.53], "images_eV": [-0.39, -0.31, 0.03, 0.77, 0.99, 0.63, 0.01, -0.28, -0.39], "images_cell_moment_muB": [2.0, 2.0, 0.0, 0.0, 2.0, 0.0, 0.0, 2.0, 2.0]}, {"minimum_eV": -0.39, "height_A": -1.53, "nearest_neighbours_A": {"S": [2.12, 2.18, 2.19], "Ti": [2.56, 2.65, 2.74]}}, {"hop": "a copy of another by symmetry", "top_eV": 0.95, "images_height_A": [-1.53, -1.39, -1.07, -0.9, -1.16, -1.33, -1.43], "images_eV": [-0.39, -0.32, -0.17, 0.28, 0.95, 0.6, 0.42], "images_cell_moment_muB": [2.0, 2.0, 2.0, 0.0, 0.0, 0.0, 0.0]}, {"minimum_eV": 0.42, "height_A": -1.43, "nearest_neighbours_A": {"S": [2.22, 2.22], "Ti": [2.6, 2.61, 2.99]}}, {"hop": "a copy of another by symmetry", "top_eV": 1.17, "images_height_A": [-1.43, -1.52, -1.74, -2.14, -2.47, -2.61, -2.34, -2.03], "images_eV": [0.42, 0.74, 1.05, 1.17, 1.11, 1.08, 0.4, 0.0], "images_cell_moment_muB": [0.0, 0.0, 0.0, 6.0, 6.0, 6.0, 6.0, 6.0]}, {"minimum_eV": 0.0, "height_A": -2.03, "nearest_neighbours_A": {"S": [2.16, 2.2, 2.22], "Ti": [2.59, 2.73, 2.88]}}], "crosses_this_far_from_the_axis_A": 0.0, "higher_paths_tops_eV": [1.42]}, "structures": {"about": "Cartesian positions in Å, from r²SCAN+rVV10, of the guest and of 24 of the sheet's atoms about its way.", "cell": [[13.645, 0.0, 0.0], [-6.822, 11.817, 0.0], [0.0, 0.0, 17.0]], "empty": ["Ti -1.10 1.92 0.00", "Ti -2.64 4.57 0.00", "S -0.89 3.58 1.48", "S -2.65 2.56 -1.48", "Ti 1.10 -1.92 0.00", "S 2.65 -2.56 1.48", "S 0.89 -3.58 -1.48", "Ti 2.85 1.65 -0.14", "S 4.23 0.52 1.38", "S 2.38 -0.47 -1.25", "Ti 0.89 4.48 -0.01", "S 2.57 3.41 1.38", "S 0.79 2.30 -1.25", "S -0.85 5.42 -1.43", "Ti 4.32 -1.47 -0.01", "S 4.38 2.52 -1.50", "Ti -4.32 1.47 0.01", "S -2.38 0.47 1.25", "S -4.23 -0.52 -1.38", "S -4.27 3.44 1.43", "Ti -0.89 -4.48 0.01", "Ti -2.85 -1.65 0.14", "S -0.79 -2.30 1.25", "S -2.57 -3.41 -1.38"], "landing_from_above": ["Fe -2.63 2.44 2.10", "Ti -1.09 1.91 0.08", "Ti -2.64 4.53 0.12", "S -0.81 3.62 1.61", "S -2.65 2.54 -1.40", "Ti 1.13 -1.92 -0.11", "S 2.62 -2.54 1.43", "S 0.92 -3.61 -1.55", "Ti 2.84 1.65 -0.19", "S 4.21 0.53 1.35", "S 2.42 -0.45 -1.32", "Ti 0.92 4.52 -0.03", "S 2.58 3.41 1.35", "S 0.76 2.31 -1.23", "S -0.89 5.40 -1.37", "Ti 4.34 -1.47 -0.03", "S 4.39 2.51 -1.53", "Ti -4.27 1.49 0.14", "S -2.35 0.38 1.38", "S -4.23 -0.48 -1.34", "S -4.42 3.53 1.57", "Ti -0.87 -4.49 -0.07", "Ti -2.87 -1.71 0.09", "S -0.78 -2.28 1.14", "S -2.60 -3.42 -1.44"], "deepest_minimum": ["Fe -0.87 -0.54 1.65", "Ti -1.30 1.83 0.54", "Ti -2.60 4.61 -0.06", "S -0.88 3.76 1.59", "S -2.40 2.42 -1.33", "Ti 1.04 -1.63 0.03", "S 2.65 -2.46 1.35", "S 0.83 -3.37 -1.52", "Ti 2.92 1.36 -0.11", "S 4.37 0.46 1.31", "S 2.54 -0.50 -1.52", "Ti 0.84 4.81 0.15", "S 2.49 3.37 1.13", "S 0.71 0.71 0.84", "S -0.79 5.42 -1.43", "Ti 4.35 -1.51 -0.22", "S 4.28 2.47 -1.60", "Ti -4.41 1.55 -0.05", "S -2.77 0.55 1.76", "S -4.10 -0.49 -1.32", "S -4.32 3.53 1.32", "Ti -0.85 -4.45 -0.15", "Ti -2.74 -1.61 0.26", "S -0.75 -2.65 1.46", "S -2.53 -3.31 -1.40"], "top_of_the_path": ["Fe -0.40 1.25 1.94", "Ti -0.99 1.93 -0.37", "Ti -2.69 4.54 -0.02", "S -0.78 3.44 1.37", "S -2.75 2.62 -1.62", "Ti 1.09 -1.82 0.13", "S 2.65 -2.52 1.57", "S 0.87 -3.52 -1.34", "Ti 2.79 1.62 -0.19", "S 4.20 0.54 1.38", "S 2.37 -0.49 -1.24", "Ti 0.94 4.53 -0.12", "S 2.52 3.38 1.35", "S 0.91 2.44 -1.54", "S -0.88 5.44 -1.42", "Ti 4.32 -1.48 0.03", "S 4.37 2.53 -1.48", "Ti -4.30 1.49 -0.14", "S -2.31 0.46 1.07", "S -4.23 -0.56 -1.38", "S -4.23 3.39 1.40", "Ti -0.86 -4.43 0.11", "Ti -2.84 -1.71 0.15", "S -0.84 -2.32 1.37", "S -2.55 -3.45 -1.35"]}, "run_times": ["relaxation with r²SCAN+rVV10 in our DFT code (3 atoms): 6 s on 8 vCPUs (AMD EPYC).", "starting structures, relaxed by the learned potential PET-MAD-S 1.6 (46 atoms): 52 s on 4 vCPUs (AMD EPYC).", "r²SCAN+rVV10 relaxations in our DFT code, with searches for lower electronic states, 32 runs (46 to 47 atoms): 158 to 2,812 s each on 16 vCPUs (AMD EPYC, AMD EPYC 9755, Intel Xeon).", "a search for resting places and paths, by the learned potential PET-MAD-S 1.6 (47 atoms): 723 s on 8 vCPUs (AMD EPYC).", "r²SCAN+rVV10 climbing elastic band in our DFT code, with a search for lower electronic states at its top, 9 runs (47 atoms): 871 to 4,551 s each on 16 vCPUs (AMD EPYC, Intel Xeon).", "single points in our DFT code, with searches for lower electronic states, by r²SCAN+rVV10, rev-vdW-DF2, RPBE, 5 runs (1 to 47 atoms): 396 to 1,229 s each on 16 vCPUs (AMD EPYC, Intel Xeon).", "HSE06+rVV10 single point in our DFT code, started from r²SCAN+rVV10's, with searches for lower electronic states, 3 runs (47 atoms): 40 to 85 s each on one H100.", "single points in our DFT code, with searches for lower electronic states, by r²SCAN+rVV10 (46 atoms): 251 s on 16 vCPUs (AMD EPYC).", "HSE06+rVV10 single point in our DFT code, started from r²SCAN+rVV10's, with searches for lower electronic states (1 atoms): 28 s on one H200.", "HSE06+rVV10 single point in our DFT code, started from r²SCAN+rVV10's, with searches for lower electronic states (46 atoms): 2,455 s on 16 vCPUs (AMD EPYC).", "r²SCAN+rVV10 relaxation of the solid metal in our DFT code (1 atoms): 9 s on 8 vCPUs (AMD EPYC)."]}